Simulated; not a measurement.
{"formula": "SrCa4P8", "space_group": "C2/m", "property": "point defect", "of": {"defect": "P vacancy", "site": ["P", "4i", 0.4486, 0, 0.3386]}, "method": {"name": "r²SCAN supercell at one k-point, searched from several starting structures in PBEsol, corrected for its size, and set against HSE06's band edges", "program": "VASP 6.6.1, with our DFT code for the band edges and the permittivity, and pydefect 0.10.1 for the correction"}, "notes": ["The remaining notes are on the crystal's structure and ground state.", "The gap in r²SCAN is typically 20 to 30% too narrow, by our tests."], "values": {"host_band_gap_eV": 1.87, "stable_charges": [1, 0], "transition_levels": [{"charges": "+1/0", "above_valence_band_eV": 1.84, "below_conduction_band_eV": 0.03, "kind": "shallow donor"}], "formation_energy_with_fermi_level_at_valence_band_top_eV": {"+3": 1.01, "+2": 0.42, "+1": 0.39, "0": 2.23, "-1": 4.16}, "formation_energy_with_fermi_level_in_mid_gap_eV": 1.33, "growth_for_these_energies": {"favours_the_defect": "most", "chemical_potentials_from_elements_at_0_K_eV": {"P": -0.28}, "in_equilibrium_with": ["the phases into which the crystal would decompose, in its place", "solid SrP₂ from the Materials Project", "solid Sr₃P₄ from the Materials Project"]}}, "structure": {"cell": {"a": 6.993, "b": 11.929, "c": 7.545, "beta": 107.18}, "sites": [["Sr", "2a", 0, 0, 0], ["Ca", "4g", 0, 0.3262, 0], ["Ca", "4h", 0, 0.1645, 0.5], ["P", "4i", 0.2805, 0, 0.7425], ["P", "4i", 0.4486, 0, 0.3386], ["P", "8j", 0.2221, 0.3453, 0.7332]], "relaxed_in": "r²SCAN", "starting_structure": "a calculated one, made by putting other elements into a structure from the Materials Project or the Crystallography Open Database and relaxing it with the learned potential PET-OMat"}, "ground_state": {"method": "r²SCAN", "program": "our DFT code", "energy_above_hull_meV_per_atom": 7, "magnetic_order": "none"}, "notes_on_the_results": {"notes": ["Charges from +3 to −1 were calculated, in a supercell of 52 atoms whose images lie 11.0 Å apart. There, at one mean-value k-point, away from Γ, VASP relaxed 20 defect structures with PBEsol, and then, with r²SCAN, the best at each charge that the defect held. A relaxation stops, often at its first step in the second functional, once it is predicted to gain under 4 meV more in the first or 8 meV in the second, and that gain is counted. One that runs out of steps may have up to 50 meV left. The size correction (after Kumagai and Oba) uses a static permittivity of 14.0 to 15.9 by axis. Of three sites it is on the one that is lowest at a charge of +1, by 0.01 and 0.08 eV in PBEsol. Its other charges were started only there, and on another site its levels may differ.", "Aligned by the mean electrostatic potential, HSE06's valence-band top lies 0.32 eV below r²SCAN's, and its conduction-band bottom 0.15 eV above r²SCAN's, whose gap is 1.40 eV with the supercell's settings. Unless it is said below, a deep level stays put while those edges move, so its depth changes by that edge's shift.", "The level (+1/0) is shallow: no deeper state of its electron was found by a search that began in PBEsol, and a hydrogen-like model with a calculated band mass of 0.54 free-electron masses binds it by roughly 0.032 eV. No negative state was found to be stable in the gap (though the crossing (+1/−1) lies only 0.01 eV inside the conduction band).", "At a charge of +1, one P atom nearby moves 2.0 Å, into the empty site (so that the vacancy is then on that atom's site), and then has 3 P at 2.20 to 2.33 Å.", "At a charge of −1 it or the atoms near it can rearrange, but the best such structure that was found misses being stable by 0.06 eV where it comes nearest: one P atom nearby moves 1.8 Å, into the empty site (so that the vacancy is then on that atom's site), and then has 2 P at 2.24 Å.", "These energies put the crystal 7 meV per atom above its competing phases of other formulas, which is within the functional's error, so it is taken as level with them, which narrows the chemical potentials' range or fixes them.", "At a charge of +1 the vacancy has moved from the site that is named to a neighbouring one, which may be of another kind. Only the nearest neighbours are listed, so longer bonds may be left out."], "on_the_method": {"known_error": "This sort of defect wasn't checked systematically, but donors' levels deeper than 0.1 eV were 0.4 eV from measured ones on average, and anion vacancies' 0.6 eV; formation energies were 0.5 eV off for Schottky and Frenkel pairs, nearly all in halides, and a like calculation of neutral oxygen vacancies was 0.8 eV off."}}, "run_times": {"this_property": ["Our DFT code, r²SCAN single point (13 atoms, 32 k-points): 6 s on 4 vCPUs (AMD EPYC).", "Our DFT code, HSE06 single point with band energies (13 atoms, 63 k-points, bands at 6 k-points): 4.2 min on 16 vCPUs (AMD EPYC).", "Our DFT code, r²SCAN single point with band energies (13 atoms, 63 k-points, bands at 4 k-points): 9 s on 4 vCPUs (AMD EPYC).", "Our DFT code, r²SCAN DFPT Γ-point phonons, permittivity and Born charges with their ground state (13 atoms, 84 k-points, further k-points of its own for the field's response): 66 s on 16 vCPUs (AMD EPYC).", "pydefect, finite-size charge corrections, 21 runs: 2 to 4 s each on 4 vCPUs, summing to 51 s.", "Its runs, timed or not, include those on the perfect crystal, and any on an element, but not those behind its hull of competing phases."]}}